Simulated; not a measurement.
{"formula": "Au3AlSn", "space_group": "C2/m", "property": "plasma frequency and Fermi velocity", "method": {"name": "r²SCAN", "program": "The DFT code and BoltzTraP2 26.3.1", "known_error": "In our tests on 28 metals, its plasma frequencies missed the measured ones by 13% in the median and were mostly too high, most of all in the magnets Fe and FeSn, at 1.7 and 2.6 times the measured."}, "notes": ["BoltzTraP2 interpolated the bands from 5878 irreducible k-points. The sums over the Fermi surface are at 300 K, without spin–orbit coupling. The plasma frequency is Drude's, unscreened. All electrons are taken to have one mean free path λ, which isn't calculated. Correlations that make electrons heavier are left out."], "values": {"plasma_frequency_eV": 5.53, "rms_fermi_velocity_1e5_m_per_s": 8.27, "resistivity_times_mean_free_path_1e-16_ohm_m2": 14.1, "lowest_plasma_frequency_eV": 4.79, "highest_plasma_frequency_eV": 5.99, "resistivity_times_mean_free_path_along_best_axis_1e-16_ohm_m2": 12.7, "resistivity_times_mean_free_path_along_worst_axis_1e-16_ohm_m2": 18.0}, "structure": {"cell": {"a": 15.654, "b": 4.043, "c": 6.78, "beta": 98.95}, "sites": [["Au", "4i", 0.0282, 0, 0.3129], ["Au", "4i", 0.1591, 0, 0.6655], ["Au", "4i", 0.315, 0, 0.0205], ["Al", "4i", 0.0877, 0, 0.9884], ["Sn", "4i", 0.3374, 0, 0.6199]], "relaxed_in": "r²SCAN", "starting_structure": "a calculated one from the Alexandria database"}, "ground_state": {"method": "r²SCAN", "program": "dft", "energy_above_hull_meV_per_atom": 78, "magnetic_order": "none"}, "notes_on_the_results": {"notes": ["The plasma frequency is 5.99 eV at 7° from c, 5.73 along b and 4.79 at 7° from the normal to the bc plane, with a root mean square of 5.53. On their own k-mesh, these sums have 0.36 states per eV and atom at the Fermi level.", "The resistivity times λ is 18.0 × 10⁻¹⁶ Ω m² at 3° from the normal to the bc plane and 12.7 across that direction, with a harmonic mean of 14.1."]}, "run_times": {"this_property": ["r²SCAN single point with band energies, 16 runs (10 atoms, 225 k-points): from 12 s (bands at 112 k-points) to 65 s (bands at 791 k-points) on 16 vCPUs, summing to 7.6 min.", "BoltzTraP2, band interpolation and Boltzmann transport, 4 runs (10 atoms, 7 bands): from 11 s (112 irreducible k-points) to 41 s (2,240 irreducible k-points) on 4 vCPUs (AMD EPYC), summing to 84 s.", "BoltzTraP2, band interpolation and Boltzmann transport (10 atoms, 7 bands, 5,878 irreducible k-points): 3.4 min on 32 vCPUs (AMD EPYC).", "Together these used 3.9 vCPU-hours."]}}